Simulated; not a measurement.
{"formula": "BiMgAtO6", "space_group": "P312", "property": "electric field gradients and quadrupole couplings", "method": {"name": "r²SCAN", "program": "dft", "known_error": "In our tests on 74 crystals, 83 quadrupole couplings of various elements lay typically 10% from the measured ones, and within 25% four times in five, though small ones can be far off."}, "notes": ["The gradients are for atoms at rest. Vzz is the tensor's principal value of largest size. A coupling is the size of eQVzz/h, for the isotope's tabulated quadrupole moment Q (Stone, IAEA, INDC(NDS)-0833, 2021, and for Bi arXiv:2503.19488). The gradients are calculated with harder PAW data than usual, which can change the gradients at elements other than Bi by about a tenth.", "Spin–orbit coupling is left out, which can move the gradients at and beside Bi and At. In our tests it moved some heavy elements' by next to nothing, and Bi's in Bi₂Se₃ by over half.", "The remaining notes are on the crystal's structure and ground state.", "Nearly all the compounds of At from which the hull is built are copies of like elements' compounds, so a missing competing phase is likelier than usual.", "Spin–orbit coupling, left out unless a result names it, is strong in At. In our r²SCAN tests it raised four astatides' formation energies by 0.2 eV per At atom, lowered KAtF₄'s by as much, and narrowed the astatides' gaps by up to 0.9 eV.", "With spin–orbit coupling a gap in r²SCAN is usually too narrow, so it needn't be nearer the real one than the gap without."], "structure": {"cell": {"a": 5.347, "c": 4.964}, "sites": [["Bi", "1a", 0, 0, 0], ["Mg", "1d", "1/3", "2/3", 0.5], ["At", "1f", "2/3", "1/3", 0.5], ["O", "6l", 0.3668, 0.011, 0.7234]], "relaxed_in": "r²SCAN", "starting_structure": "a guess, made by putting other elements into another crystal's structure, with its cell estimated from like compounds, by learned potentials and a fit to DFT's volumes"}, "values": {"sites": {"Bi": {"Vzz_1e21_V_per_m2": -7.0, "asymmetry": 0.0, "Vzz_axis": "along c", "isotope": "209Bi", "quadrupole_coupling_size_MHz": 71.4, "highest_NQR_line_MHz": 11.9}, "Mg": {"Vzz_1e21_V_per_m2": 0.62, "asymmetry": 0.0, "isotope": "25Mg", "quadrupole_coupling_size_MHz": 3.01, "highest_NQR_line_MHz": 0.902}, "At": {"Vzz_1e21_V_per_m2": 4.07, "asymmetry": 0.0}, "O": {"Vzz_1e21_V_per_m2": 14.6, "asymmetry": 0.4, "isotope": "17O", "quadrupole_coupling_size_MHz": 9.01, "highest_NQR_line_MHz": 2.62}}}, "ground_state": {"method": "r²SCAN", "program": "dft", "energy_above_hull_meV_per_atom": 99, "magnetic_order": "none"}, "notes_on_the_results": {"notes": ["By Löwdin's projections, Bi's p orbital along the axis of Vzz holds 0.51 electrons, and the two across it 0.47 each on average. These counts move charge from anions to cations, so they compare only between sites with like neighbours, and to about 0.03 electron. In our tests an imbalance of under 0.2 electron followed the gradient poorly.", "The remaining notes are on the crystal's structure and ground state.", "At its size, the gap in r²SCAN is typically 20 to 40% too narrow, by our tests, and can be under half the real one."]}, "run_times": {"this_property": ["r²SCAN single point with electric field gradients (9 atoms, 392 k-points, 800 eV cutoff): 47 s on 4 vCPUs (Intel Xeon).", "r²SCAN single point (9 atoms, 392 k-points): 35 s on 4 vCPUs (Intel Xeon).", "Together these used 5.5 vCPU-minutes."]}}